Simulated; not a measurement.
{"formula": "InGa3As4", "space_group": "P-43m", "property": "point defect", "of": {"defect": "O on As's site"}, "method": {"name": "HSE06 supercell at one k-point, with the atoms held where r²SCAN+rVV10 left them after a search in PBEsol, and corrected for its size", "program": "VASP 6.6.1, with our DFT code for the band gap and the permittivities, our DFT code for the step to the valence-band top, and pydefect 0.10.1 for the correction", "known_error": "Twenty donors' levels were 0.13 eV from measured ones on average, but the eight deeper than 0.1 eV were 0.3 off and the worst 1.2. Any check of this hybrid's levels against measurement, here or in the notes, used r²SCAN's step from the supercell's highest filled level to the valence-band top. None was repeated with the hybrid's own step, which is used here. That step is calculated in our DFT code, and is taken to be the same in VASP."}, "notes": ["Charges from +1 to −1 were calculated, in a supercell of 48 atoms whose images lie 10.0 Å apart. There, at one mean-value k-point, away from Γ, VASP relaxed ten defect structures with PBEsol, and then, with r²SCAN+rVV10, the best at each charge that the defect held. A relaxation stops, often at its first step in the second functional, once it is predicted to gain under 4 meV more in the first or 8 meV in the second, and that gain is counted. One that runs out of steps may have up to 50 meV left. The size correction (after Kumagai and Oba) uses a static permittivity of 14.3.", "Only the nearest neighbours are listed, so longer bonds may be left out."], "caution": "The crystal's structure or ground state is in some doubt; see the notes after the results.", "values": {"host_band_gap_eV": 1.0, "stable_charges": [1, -1], "transition_levels": [{"charges": "+1/-1", "above_valence_band_eV": 0.84, "below_conduction_band_eV": 0.16}]}, "structure": {"cell": {"a": 5.757}, "sites": [["In", "1a", 0, 0, 0], ["Ga", "3c", 0, 0.5, 0.5], ["As", "4e", 0.2596, 0.2596, 0.2596]], "relaxed_in": "r²SCAN+rVV10", "starting_structure": "an ordered model of a disordered alloy, made by putting other elements into a structure from the Materials Project or the Crystallography Open Database and relaxing it with the learned potential PET-OMat"}, "ground_state": {"method": "r²SCAN+rVV10", "program": "our DFT code", "energy_above_hull_meV_per_atom": 20, "magnetic_order": "none"}, "notes_on_the_results": {"notes": ["VASP then ran HSE06 on three of the defect's structures and on the perfect cell, with the atoms held. Those are the states that were stable in r²SCAN or might become so, and the hybrid hasn't tested any other charge. The valence-band top is the perfect cell's highest level, moved by HSE06's own step from its k-point to the true top, and the gap of 1.0 eV is HSE06's by our DFT code. The step from the perfect cell's highest filled level to the valence-band top is 0.69 eV, by two HSE06 runs in our DFT code on r²SCAN+rVV10's structures: the perfect supercell at its one k-point, and the crystal's own cell on a k-mesh. Having only one k-point shifts that level, usually downwards through the exact exchange, and counting the step from it cancels that error.", "As the Fermi level rises through the gap, the defect's charge goes from +1 to −1. (+1/−1) lies 0.84 eV above the valence-band top and 0.16 eV below the conduction-band bottom. It takes more than one electron at once (negative U), and there the charge 0 lies 0.16 eV higher by a hydrogen-like estimate.", "Counting from the valence-band top, the study from r²SCAN+rVV10's energies, in the same gap, has (+1/−1) at 0.69 eV.", "At a charge of +1, it has 2 Ga at 2.00 Å and 1 In at 2.24 Å, where As had 3 Ga at 2.46 Å and 1 In at 2.59 Å, and lies 0.5 Å off the site. At a charge of −1, it has 2 Ga at 1.93 Å and 1 In at 2.27 Å, where As had 3 Ga at 2.46 Å and 1 In at 2.59 Å, and lies 1.0 Å off the site, and one In atom has moved 0.9 Å towards the defect's site.", "The remaining notes are on the crystal's structure and ground state.", "At its size, the gap in r²SCAN+rVV10 is typically 20 to 40% too narrow, by our tests, and can be under half the real one."]}, "run_times": {"this_property": ["Our DFT code, r²SCAN single point, 2 runs (8 atoms): 5 s (54 k-points) and 7 s (256 k-points) on 4 vCPUs (AMD EPYC).", "Our DFT code, r²SCAN single point with band energies, 3 runs (8 atoms): from 5 s (128 k-points, bands at 2 k-points) to 11 s (128 k-points, bands at 48 k-points) on 4 vCPUs (AMD EPYC), summing to 21 s.", "Our DFT code, HSE06 single point with band energies (8 atoms, 5×5×5 k-mesh, bands at 1 k-point): 36 s on 16 vCPUs (AMD EPYC).", "Our DFT code, r²SCAN DFPT Γ-point phonons, permittivity and Born charges with their ground state (8 atoms, 256 k-points, 256-point k-mesh for the density and further k-points of its own for the field's response): 33 s on 16 vCPUs (AMD EPYC).", "pydefect, finite-size charge corrections, 11 runs: 2 to 3 s each on 4 vCPUs (AMD EPYC), summing to 25 s.", "Our DFT code, HSE06 single point of the perfect supercell for the step to the valence-band top (48 atoms, 1 k-point): 13 s on 16 vCPUs (Intel Xeon).", "Our DFT code, HSE06 single point with band edges for the step to the valence-band top (8 atoms, 125 k-points): 12 s on 16 vCPUs (Intel Xeon).", "Its runs, timed or not, include those on the perfect crystal, and the semilocal search for the defect's structures."]}}